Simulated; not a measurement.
{"formula": "YNi4Ge", "space_group": "Cmmm", "property": "electric field gradients and quadrupole couplings", "method": {"name": "r²SCAN", "program": "our DFT code", "known_error": "In our tests on 74 crystals, 83 quadrupole couplings of various elements lay typically 10% from the measured ones, and within 25% four times in five, though small ones can be far off."}, "notes": ["The gradients are for atoms at rest. Vzz is the tensor's principal value of largest size. A coupling is the size of eQVzz/h, for the isotope's tabulated quadrupole moment Q (Stone, IAEA, INDC(NDS)-0833, 2021). A site's number counts its element's sites in the structure's order."], "caution": "Some of these results are doubtful; see the notes after them.", "structure": {"cell": {"a": 5.004, "b": 8.291, "c": 3.969}, "sites": [["Y", "2a", 0, 0, 0], ["Ni", "4f", 0.25, 0.25, 0.5], ["Ni", "4i", 0, 0.3345, 0], ["Ge", "2c", 0.5, 0, 0.5]], "relaxed_in": "r²SCAN", "starting_structure": "a calculated one from the Open Quantum Materials Database"}, "values": {"sites": {"Y": {"Vzz_1e21_V_per_m2": 8.43, "asymmetry": 0.46}, "Ni1": {"Vzz_1e21_V_per_m2": 2.06, "asymmetry": 0.0, "isotope": "61Ni", "quadrupole_coupling_size_MHz": 8.06, "highest_NQR_line_MHz": 4.03}, "Ni2": {"Vzz_1e21_V_per_m2": 0.71, "asymmetry": 0.23, "isotope": "61Ni", "quadrupole_coupling_size_MHz": 2.79, "highest_NQR_line_MHz": 1.41}, "Ge": {"Vzz_1e21_V_per_m2": 5.68, "asymmetry": 0.36, "Vzz_axis": "along a", "isotope": "73Ge", "quadrupole_coupling_size_MHz": 26.9, "highest_NQR_line_MHz": 4.44}}}, "ground_state": {"method": "r²SCAN", "program": "our DFT code", "energy_above_hull_meV_per_atom": 0, "magnetic_order": "none"}, "notes_on_the_results": {"notes": ["By Löwdin's projections, Ge's p orbital along the axis of Vzz holds 1.08 electrons, and the two across it 1.12 each on average. These counts move charge from anions to cations, so they compare only between sites with like neighbours, and to about 0.03 electron. In our tests an imbalance of under 0.2 electron followed the gradient poorly.", "The gradient at Ni1 and Ni2 is less sure than the known error says. In our repeats of gradients over 0.3 × 10²¹ V/m² that passed our other checks, our DFT code's and VASP's sizes differed by over a quarter at 17 of 48 sites of Ni and 12 of 44 of Ir, against 4% of all others.", "At Y, Ni1 and Ni2, a coarser mesh of k-points may change the gradient by up to a quarter, or by 0.04 × 10²¹ V/m² where it is small."]}, "run_times": {"this_property": ["Our DFT code, r²SCAN single point with electric field gradients (6 atoms, 4,800 k-points): 21 s on 16 vCPUs (AMD EPYC).", "Our DFT code, r²SCAN single point with electric field gradients (6 atoms, 2,304 k-points): 35 s on 4 vCPUs (AMD EPYC).", "Our DFT code, r²SCAN single point (6 atoms, 1,100 k-points): 32 s on 4 vCPUs (AMD EPYC).", "Together these used 10 vCPU-minutes."]}}